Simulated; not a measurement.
{"material": "amorphous SiO₂/largely crystalline HfO₂ with an oxide layer of 75% U and 25% Yb", "family": "dipole layers between amorphous silica and largely crystalline hafnia", "design": {"dopant": "U", "codopant": "Yb", "share": 25}, "added_cations_1e14_per_cm2": {"U": 5.44, "Yb": 1.81}, "method": "Learned potentials made this structure. NEP89 quenched the two films, and PET-MAD relaxed them, and then, with every mass set to 25 u, melted the middle of the stack at 5000 K, held it at 3200 K for 4.5 ps, cooled it to 1400 K in 9 ps and then to 100 K, and relaxed it. r²SCAN in VASP at 420 eV (PAW, Γ point, dipole correction) then relaxed it for up to 12 steps, towards 0.12 eV/Å. Atoms tagged 0 stayed where the potentials put them, and those tagged 2 moved as one body. A threshold shift is the vacuum step of a blank, which is the same stack with a layer of HfO₂, less this stack's. The learned potential is poor for open 4f shells, so it melted Lu in place of Yb, and only the DFT relaxation tells the two apart. There Yb is trivalent, with its 4f electrons held in the core, so their levels are left out of the gap. Our DFT code has no PAW file of Eu, Gd or Yb with 4f in the core, so VASP calculated these cells. The undoped ones are our DFT code's.", "check_against_measurements": "This method missed its check: for six elements, differences between mean shifts were 0.32 V off, where 0.25 was allowed and predicting no change gives 0.44. That supports a large change's direction, and not its size. The other quantities are unchecked. No measured shift was compared for U. No measured shift was compared for Yb.", "limits": "There is no silicon channel, gate metal or fixed charge, and the layer was put at the interface by hand. The potentials have no explicit long-range electrostatics. PET-MAD's energies favour large dipoles more than r²SCAN's do, so it probably exaggerates differences between layers. The slab's free faces can set its gap. The melt's height is fixed by an assumed volume for each oxide, which the added thickness mostly repeats.", "note": "This is one small glass. Its step scatters from glass to glass by 0.6 to 1.2 V, depending on the layer, so only the mean of many is a prediction. A state's shares are of its weight inside VASP's PAW spheres, and another division would give other shares.", "zero_of_the_shifts": "The blank only adds HfO₂ to HfO₂, which should shift nothing, yet its vacuum step lies 0.26 ± 0.05 V from that of the stack with no layer, for an unknown cause. So the zero of these shifts is unsure by about that much, and those from the blank were mostly more negative than the measured ones. This layer's mean shift is negative from the blank and positive from the stack with no layer, so the calculation doesn't show which way it moves a threshold.", "threshold_shift_of_all_cells_V": {"mean": -0.079, "standard_error": 0.065, "cells": 127, "mean_from_the_stack_with_no_layer": 0.186}, "r2SCAN": {"vacuum_step_hafnia_less_silica_eV": -1.168, "slab_gap_eV": 1.403, "highest_filled_state_shares": {"O": 0.93, "Si": 0.0, "Hf": 0.05, "U": 0.01, "Yb": 0.01}, "lowest_empty_state_shares": {"O": 0.02, "Si": 0.0, "Hf": 0.01, "U": 0.97, "Yb": 0.0}, "threshold_shift_V": -0.421, "largest_force_left_eV_per_angstrom": 0.886, "dopants": {"U": {"effective_coordination_number": 4.62, "oxygen_bond_angstrom": 2.027, "share_of_its_oxygens_on_Si": 0.29, "share_of_its_oxygens_on_Hf": 0.54}, "Yb": {"effective_coordination_number": 5.47, "oxygen_bond_angstrom": 2.223, "share_of_its_oxygens_on_Si": 0.0, "share_of_its_oxygens_on_Hf": 0.85}}, "Si_O_Si_bridges": 43, "oxygens_on_one_Si": 10, "O_O_bonds": 0}, "structure_from_the_learned_potentials": {"cell_angstrom": [10.5, 10.5, 30.0], "elements": "O Si O O Si O O O O O O O Si Si O O Si Si O O Si O O O O O O Si Si O Si Si O Si Si Si O Si O O O Si Si O O O O O Si Si O O Si Si O O O O O O Si O O O O Si O O O O Si O O O O Hf O O Hf O O O O O O O Hf O O O O O O Hf O O O O Hf O O O Hf Hf O O Hf Hf O O O O O O O O Hf O Hf O Hf Hf O Hf O Hf O Hf O Hf Hf O Hf O O Hf O Hf Hf O O Hf O Hf O O U O Yb O O U O O O O O O O O O U U Yb O O O O U O O O U", "tags": "11101010001001110000010010011111101100010101111100010010000101001011001012222211221111222121212211221211112221111112122212222121211121212221121111111111111111111111111111111", "positions_angstrom": [[4.586, 6.804, 11.41], [2.711, 2.506, 11.62], [9.252, 2.536, 11.384], [10.174, 3.996, 5.164], [8.435, 0.312, 14.207], [6.128, 1.006, 5.642], [5.397, 1.506, 9.945], [4.032, 7.667, 8.265], [0.287, 7.834, 7.48], [8.171, 8.088, 7.83], [8.549, 7.748, 11.998], [9.475, 1.37, 5.555], [5.433, 10.312, 6.536], [3.724, 4.538, 9.461], [9.906, 8.339, 9.779], [9.414, 10.301, 11.244], [9.619, 8.668, 8.23], [2.504, 10.096, 6.798], [2.319, 4.42, 5.543], [2.261, 8.677, 5.996], [0.765, 8.012, 5.936], [6.811, 7.082, 9.839], [1.303, 0.606, 6.425], [10.314, 9.224, 5.325], [5.472, 4.256, 13.625], [5.412, 8.695, 6.219], [7.575, 3.194, 5.466], [2.965, 6.76, 11.132], [4.495, 0.488, 10.812], [5.268, 5.005, 9.646], [9.65, 8.711, 11.333], [8.518, 1.123, 11.336], [10.329, 4.215, 9.73], [4.936, 7.294, 6.961], [5.86, 6.088, 10.7], [10.291, 3.732, 11.271], [6.409, 2.52, 7.768], [6.594, 1.3, 8.83], [6.242, 6.45, 7.408], [3.542, 3.393, 10.566], [8.523, 5.543, 8.388], [0.782, 9.468, 13.609], [10.264, 0.127, 6.209], [7.849, 1.15, 9.819], [1.221, 3.108, 11.698], [6.917, 5.868, 19.038], [8.456, 1.237, 15.538], [6.884, 5.418, 11.757], [9.132, 2.937, 5.873], [0.816, 5.0, 5.796], [6.099, 10.469, 8.019], [2.476, 8.122, 10.41], [6.217, 2.586, 6.143], [9.75, 4.507, 8.262], [3.338, 2.388, 13.149], [9.269, 3.171, 7.477], [0.504, 5.069, 7.394], [4.152, 6.164, 6.085], [0.719, 6.55, 5.232], [4.549, 9.564, 10.062], [3.755, 4.588, 6.315], [2.675, 5.653, 9.985], [2.544, 9.824, 8.39], [3.454, 4.271, 7.879], [2.175, 6.515, 12.502], [7.463, 6.754, 8.401], [5.023, 0.274, 12.341], [7.852, 1.03, 12.823], [3.888, 0.28, 6.395], [4.923, 3.544, 5.817], [3.394, 8.781, 9.271], [9.679, 10.195, 7.672], [9.021, 0.617, 21.279], [2.732, 2.466, 22.816], [0.006, 2.458, 23.01], [4.136, 7.707, 23.306], [2.764, 0.709, 24.767], [8.015, 0.71, 24.767], [6.56, 8.612, 15.982], [4.687, 9.379, 14.985], [10.5, 5.954, 23.015], [8.009, 4.208, 24.782], [1.587, 7.396, 20.166], [9.123, 4.228, 21.187], [9.69, 6.272, 14.68], [0.098, 8.219, 17.562], [9.382, 4.205, 23.306], [2.76, 4.206, 24.776], [0.325, 0.703, 24.826], [1.188, 8.456, 14.848], [2.723, 5.952, 22.819], [2.676, 0.691, 15.835], [7.973, 5.952, 22.82], [8.298, 6.033, 20.581], [7.982, 2.468, 22.82], [0.006, 9.452, 23.007], [8.652, 9.643, 19.146], [4.086, 7.601, 21.136], [1.473, 2.457, 24.398], [8.012, 7.705, 24.771], [9.405, 7.686, 21.239], [5.571, 7.712, 24.836], [5.531, 7.381, 19.482], [9.519, 6.374, 16.956], [8.214, 2.278, 18.501], [4.889, 1.908, 15.41], [4.136, 4.209, 23.306], [6.724, 2.46, 24.403], [5.252, 9.457, 23.014], [1.352, 4.518, 20.691], [6.607, 1.142, 20.7], [5.498, 9.378, 19.798], [6.982, 7.632, 20.852], [3.915, 3.955, 21.178], [1.865, 4.422, 14.19], [0.321, 7.706, 24.831], [6.871, 4.13, 17.961], [5.576, 0.709, 24.828], [9.388, 7.703, 23.303], [5.568, 4.208, 24.835], [7.39, 9.718, 20.717], [4.141, 0.71, 23.302], [2.76, 7.705, 24.773], [6.72, 5.958, 24.406], [5.257, 2.461, 23.013], [8.392, 2.398, 20.569], [5.249, 5.96, 23.02], [3.828, 1.769, 17.286], [2.73, 9.456, 22.818], [2.777, 5.995, 20.702], [10.376, 8.332, 19.583], [0.108, 0.401, 17.114], [1.472, 9.453, 24.398], [3.378, 0.134, 18.271], [7.982, 9.456, 22.819], [5.14, 2.462, 20.236], [0.318, 4.204, 24.832], [9.392, 0.705, 23.301], [6.722, 9.457, 24.4], [3.762, 0.997, 21.103], [6.81, 10.185, 17.108], [1.468, 5.952, 24.402], [6.727, 3.686, 20.189], [8.484, 0.614, 17.444], [1.261, 9.81, 19.394], [9.564, 6.413, 19.039], [4.211, 3.994, 14.854], [7.554, 9.505, 14.468], [3.268, 9.574, 20.264], [6.903, 6.793, 14.286], [2.951, 1.028, 10.962], [1.564, 9.667, 17.14], [9.747, 4.944, 12.246], [3.577, 6.118, 14.979], [2.154, 10.268, 13.299], [5.454, 4.744, 16.638], [10.038, 10.414, 13.988], [0.182, 2.173, 20.042], [1.151, 6.01, 16.406], [8.475, 4.686, 16.99], [8.11, 7.627, 16.645], [3.942, 0.434, 14.124], [1.892, 2.639, 20.69], [3.806, 6.282, 17.089], [3.066, 2.687, 19.04], [2.762, 8.239, 17.233], [3.111, 3.587, 16.376], [5.486, 2.44, 18.238], [1.483, 6.253, 14.462], [5.368, 7.627, 17.451], [0.435, 8.549, 12.317], [4.018, 5.931, 19.146], [8.21, 6.017, 13.23]]}, "structure_after_r2SCAN": {"cell_angstrom": [10.5, 10.5, 30.0], "elements": "O Si O O Si O O O O O O O Si Si O O Si Si O O Si O O O O O O Si Si O Si Si O Si Si Si O Si O O O Si Si O O O O O Si Si O O Si Si O O O O O O Si O O O O Si O O O O Si O O O O Hf O O Hf O O O O O O O Hf O O O O O O Hf O O O O Hf O O O Hf Hf O O Hf Hf O O O O O O O O Hf O Hf O Hf Hf O Hf O Hf O Hf O Hf Hf O Hf O O Hf O Hf Hf O O Hf O Hf O O U O Yb O O U O O O O O O O O O U U Yb O O O O U O O O U", "tags": "11101010001001110000010010011111101100010101111100010010000101001011001012222211221111222121212211221211112221111112122212222121211121212221121111111111111111111111111111111", "positions_angstrom": [[4.536, 6.814, 11.392], [2.821, 2.572, 11.6], [9.787, 1.954, 11.176], [10.174, 3.996, 5.164], [8.451, 0.463, 14.142], [6.128, 1.006, 5.642], [5.436, 1.473, 9.98], [4.032, 7.667, 8.265], [0.287, 7.834, 7.48], [8.171, 8.088, 7.83], [8.77, 7.248, 11.996], [9.475, 1.37, 5.555], [5.433, 10.312, 6.536], [3.753, 4.556, 9.43], [9.926, 8.302, 9.77], [8.746, 9.892, 11.322], [9.619, 8.668, 8.23], [2.504, 10.096, 6.798], [2.319, 4.42, 5.543], [2.261, 8.677, 5.996], [0.765, 8.012, 5.936], [6.831, 7.109, 9.856], [1.303, 0.606, 6.425], [10.314, 9.224, 5.325], [6.047, 4.19, 13.906], [5.412, 8.695, 6.219], [7.575, 3.194, 5.466], [2.915, 6.753, 11.078], [4.532, 0.458, 10.831], [5.268, 5.092, 9.586], [9.552, 8.502, 11.325], [8.519, 0.981, 11.275], [10.249, 4.127, 9.753], [4.936, 7.294, 6.961], [5.838, 6.13, 10.683], [10.338, 3.458, 11.221], [6.409, 2.52, 7.768], [6.594, 1.3, 8.83], [6.242, 6.45, 7.408], [3.677, 3.405, 10.537], [8.523, 5.543, 8.388], [0.753, 9.516, 13.546], [10.264, 0.127, 6.209], [7.885, 1.234, 9.776], [1.372, 3.238, 11.664], [6.841, 5.927, 18.985], [8.452, 1.365, 15.491], [6.768, 5.38, 11.762], [9.132, 2.937, 5.873], [0.816, 5.0, 5.796], [6.099, 10.469, 8.019], [2.441, 8.12, 10.375], [6.217, 2.586, 6.143], [9.75, 4.507, 8.262], [3.513, 2.508, 13.118], [9.269, 3.171, 7.477], [0.504, 5.069, 7.394], [4.152, 6.164, 6.085], [0.719, 6.55, 5.232], [4.538, 9.54, 10.083], [3.755, 4.588, 6.315], [2.666, 5.626, 9.953], [2.544, 9.824, 8.39], [3.454, 4.271, 7.879], [2.07, 6.502, 12.415], [7.463, 6.754, 8.401], [5.081, 0.226, 12.361], [7.937, 1.285, 12.785], [3.888, 0.28, 6.395], [4.923, 3.544, 5.817], [3.388, 8.778, 9.259], [9.679, 10.195, 7.672], [8.956, 0.737, 21.163], [2.613, 2.594, 22.699], [-0.113, 2.586, 22.893], [4.017, 7.835, 23.189], [2.645, 0.837, 24.65], [7.897, 0.838, 24.65], [6.615, 8.65, 15.854], [4.721, 9.427, 14.9], [10.381, 6.082, 22.898], [7.891, 4.337, 24.664], [1.515, 7.586, 20.164], [9.026, 4.354, 21.074], [9.705, 6.064, 14.649], [0.099, 8.312, 17.488], [9.264, 4.333, 23.189], [2.641, 4.334, 24.659], [0.206, 0.831, 24.708], [1.131, 8.433, 14.746], [2.604, 6.08, 22.702], [2.732, 0.76, 15.735], [7.854, 6.08, 22.703], [8.216, 6.163, 20.497], [7.864, 2.596, 22.703], [-0.112, 9.581, 22.89], [8.609, 9.743, 19.071], [4.024, 7.71, 21.028], [1.355, 2.585, 24.281], [7.894, 7.833, 24.654], [9.301, 7.82, 21.14], [5.452, 7.84, 24.719], [5.466, 7.49, 19.327], [9.552, 6.423, 16.882], [8.128, 2.363, 18.436], [4.956, 1.986, 15.387], [4.017, 4.337, 23.188], [6.606, 2.588, 24.286], [5.134, 9.585, 22.897], [1.303, 4.649, 20.47], [6.526, 1.221, 20.631], [5.408, 9.471, 19.664], [6.904, 7.757, 20.707], [3.79, 4.055, 21.055], [1.779, 4.448, 14.161], [0.202, 7.834, 24.714], [6.866, 4.193, 17.945], [5.457, 0.837, 24.711], [9.269, 7.831, 23.186], [5.45, 4.337, 24.717], [7.307, 9.814, 20.612], [4.023, 0.838, 23.185], [2.642, 7.833, 24.656], [6.601, 6.086, 24.289], [5.138, 2.589, 22.896], [8.313, 2.508, 20.505], [5.13, 6.088, 22.902], [3.805, 1.891, 17.212], [2.611, 9.584, 22.7], [2.697, 6.146, 20.598], [10.285, 8.432, 19.501], [0.064, 0.507, 17.032], [1.354, 9.581, 24.281], [3.278, 0.265, 18.187], [7.863, 9.584, 22.701], [5.079, 2.526, 20.183], [0.2, 4.332, 24.715], [9.274, 0.833, 23.183], [6.604, 9.585, 24.283], [3.647, 1.112, 21.0], [6.87, 10.204, 16.987], [1.35, 6.081, 24.285], [6.631, 3.755, 20.128], [8.481, 0.713, 17.377], [1.177, 9.948, 19.301], [9.492, 6.549, 18.958], [4.46, 4.076, 14.837], [7.533, 9.665, 14.36], [3.19, 9.648, 20.189], [7.007, 6.826, 14.209], [3.016, 1.058, 11.021], [1.541, 9.772, 17.136], [9.501, 4.388, 12.302], [3.642, 6.094, 14.842], [2.159, 10.307, 13.308], [5.472, 4.805, 16.582], [10.039, 10.505, 13.92], [0.091, 2.339, 19.931], [1.238, 6.101, 16.384], [8.455, 4.78, 16.993], [8.18, 7.68, 16.497], [3.959, 0.498, 14.075], [1.812, 2.763, 20.588], [3.708, 6.434, 16.968], [2.969, 2.759, 18.926], [2.762, 8.34, 17.392], [3.194, 3.672, 16.271], [5.428, 2.517, 18.19], [1.449, 6.254, 14.387], [5.374, 7.672, 17.286], [0.388, 8.687, 12.213], [3.916, 6.082, 19.026], [8.136, 5.704, 13.254]]}, "run_times": ["melt and quench of 2 cells with the learned potential PET-MAD, 64 runs (173 atoms): 2,969 to 5,810 s each on 4 vCPUs (AMD EPYC, Intel Xeon).", "r²SCAN relaxation in VASP, 127 runs (173 atoms): 1,730 to 6,597 s each on 16 vCPUs (AMD EPYC, Intel Xeon).", "HSE06 single point in VASP, 4 runs (173 atoms): 1,782 to 3,195 s each on 16 vCPUs (AMD EPYC, Intel Xeon).", "r²SCAN relaxation in VASP, with no result as it passed its time limit: 24,004 s on 16 vCPUs (Intel Xeon)."]}